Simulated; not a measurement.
{"formula": "Ni2Al3", "space_group": "P-3m1", "property": "barrier to an atom's migration", "of": {"atom": "Al", "mechanism": "interstitial", "path": "the easiest"}, "method": {"name": "r²SCAN in a supercell, on paths from nudged elastic bands in the learned potential PET-MAD", "program": "The DFT code, with UPET 0.3.1 and ASE 3.30 for the paths"}, "notes": ["The barrier is the least energy, above the lowest form of one isolated interstitial, at which the hops that were found join into an endless path. The energy to make the interstitial, its binding to other defects, and zero-point motion are left out.", "The supercell has 60 atoms and repeats every 9.4 Å, with the crystal's lattice held. The interstitial is neutral, since the crystal is a metal.", "The potential's own values, the hops' lengths, the neighbours at the saddle and the size corrections come from structures that the learned potential PET-MAD relaxed and DFT didn't. The potential was trained on r²SCAN.", "Each energy has its own size correction, for the strain between the defect and its periodic copies, which the potential finds in a cell of 240 atoms.", "Fixed settings of the search for hops, unless a run says otherwise: BFGS relaxes the defect's forms to 0.015 eV/Å or for 150 steps, whichever comes first. A band starts with 5 to 9 images between its ends, and has springs of 1 eV/Å² and the improved tangent. FIRE moves it to 0.3 eV/Å or for 25 steps, and then, with its top image climbing and looser limits for the others, to 0.04 eV/Å or for 80 steps. A band that passes a resting place is split there. A top image that hasn't settled is then moved on its own, by BFGS. A hop is given up if its ends relax to other places, if over 0.12 eV/Å is left on its top image, or if an atom jumps over 2.2 Å between images. In a larger cell BFGS relaxes each form and saddle to 0.01 eV/Å or for 110 steps, with a saddle kept from moving along its band. Any band still running 120 minutes into the search is stopped, and so is any relaxation at 180 minutes.", "Fixed settings of DFT's correction of a hop: it takes up to 10 quasi-Newton steps, which start from the potential's force constants and move no atom over 0.2 Å. They end once the next is predicted to change the energy by under 0.02 eV, or 0.06 after the last that is allowed, and that change is added. A saddle whose first forces reach 0.15 eV/Å (rms) is also tested by a step off it, if any step is left."], "caution": "Some of these results are doubtful; see the notes after them.", "values": {"barrier_eV": 0.66, "path_crosses_the_crystal": "along c", "hops_calculated_in_DFT": [{"between": "two like interstitial sites", "atoms_move_by_Å": [2.43, 2.43], "saddle_above_the_lowest_form_eV": 0.66}], "neighbours_of_the_atom_that_moves_farthest": {"at_the_limiting_saddle": "3 Ni at 2.35 Å and 7 Al at 2.56 to 2.93 Å", "nearest_other_atom_there": "Ni at 3.03 Å", "nearest_Ni_there_had_they_not_moved": "2.39 Å"}, "size_correction_in_the_barrier_eV": 0.05, "by_the_learned_potential_alone": {"barrier_eV": 0.72, "energies_along_the_limiting_hop_without_size_correction_eV": [0.0, 0.12, 0.46, 0.67, 0.52, 0.16, 0.0], "limiting_hop_bows_by_Å": 0.0}}, "structure": {"cell": {"a": 4.007, "c": 4.861}, "sites": [["Ni", "2d", "1/3", "2/3", 0.1462], ["Al", "1a", 0, 0, 0], ["Al", "2d", "1/3", "2/3", 0.6484]], "relaxed_in": "r²SCAN", "starting_structure": "a calculated one from the Materials Project"}, "ground_state": {"method": "r²SCAN", "program": "dft", "energy_above_hull_meV_per_atom": 0, "magnetic_order": "none"}, "notes_on_the_results": {"notes": ["As the potential relaxes it, without DFT, the interstitial is at (0.00, 0.00, 0.50), with 8 Al at 2.58 to 2.71 Å and 6 Ni at 2.78 Å.", "For the interstitial and the saddle, DFT's energy is that of a structure which the potential relaxed and DFT didn't, since DFT's forces on it were already small.", "On the potential's interstitial and saddle, r²SCAN found forces of 0.06 eV/Å (rms), so small that the energy to be gained by relaxing was only estimated.", "Joining hops into one network in all three directions takes 1.36 eV, by a calculation that rests partly on structures which only the potential relaxed.", "In the supercell the potential has 0.67 eV for the saddle that limits its own easiest path, and on the same structures, with no atom moved, a second potential, PET-OMat, has 0.53 eV.", "The search follows a limited number of forms and hops, and can miss a lower path. Of 3 candidate hops, 2 were followed to a saddle."]}, "run_times": {"this_property": ["The learned potential PET-MAD, relaxations and nudged elastic bands for an interstitial's hops (61 atoms, at least 2 paths, minima and saddles relaxed again with 241 atoms): 2.6 min on 16 vCPUs (AMD EPYC).", "The learned potential PET-MAD, finite-difference Hessian to precondition DFT's steps, 2 runs (61 atoms): 51 to 53 s each on 4 vCPUs (AMD EPYC).", "r²SCAN single point, 2 runs (61 atoms, 81 k-points): 24 to 32 s each on 16 vCPUs (AMD EPYC).", "Together these used 64 vCPU-minutes."]}}